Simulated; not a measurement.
{"material": "amorphous Mg₀.₇Hf₀.₃O₁.₃ on monolayer WS₂", "family": "amorphous insulators on monolayer channels", "design": {"channel": "WS2", "host": "Mg", "guest": "Hf", "share": 0.3, "nitrogen": 0}, "what": "one periodic stack of amorphous Mg₀.₇Hf₀.₃O₁.₃ and monolayer WS₂, with two interfaces", "formula": "Hf17Mg39W12H8O77S24", "method": "A stack is periodic, with one perfect trigonal prismatic sheet of 12 formula units between the two faces of a film of the insulator. The film was melted and quenched alone by the learned potential PET-MAD, with every mass set to 25 u, and four hydrogens on each face, which extra anions balance (two H₂O in an oxide). Restraints kept it within 21 Å, the anions apart, and each hydrogen on an anion near its face. That potential, with D3's dispersion, laid the sheet on the film and set the stack's height. Then r²SCAN+rVV10 relaxed its atoms for up to about eight steps at Γ, and r²SCAN at one other k-point lined up the sheet and the film's middle by the potentials at their atoms. The insulator's edges are medians over 6 cells of the glass alone, which PET-MAD quenched and r²SCAN relaxed. They are from PBE0 with 1/ε∞ of exact exchange, in one snapshot of PET-MAD's zero-point and 300 K vibrations. The sheet is cut from the 2H crystal, as r²SCAN+rVV10 relaxes that. Its edges are the free sheet's in HSE06, each moved as spin–orbit coupling moves r²SCAN's. The code is our DFT code, but for the crystal, the spin–orbit shifts and the glass's ε∞, which are VASP's.", "check_against_measurements": {"summary": "This method failed its check, against 20 barriers for holes by photoemission on MoS₂ and WS₂ of one or more layers. A change of insulator was 1.31 eV off (root mean square), where 0.5 was allowed and predicting no change gives 1.28. The values were 1.0 eV off, and the worst, one each of TiO₂ and ZnO, 2.5 eV. Three changes of channel on silica were 0.95 eV off, against 0.57. Six conduction edges by internal photoemission were from 0.4 eV too low to 1.4 eV too high. These figures are from before hydrogen was tethered to the anions in the melt. The channel's gap, which the barrier for electrons subtracts, is unchecked, as are the density, the permittivity and the bonds.", "properties": {}}, "caveats": ["The barriers rest on the dipoles of the film's faces, which the potential and the assumed amount of hydrogen set, and the standard errors leave that out. The potential feels no long-range field, and nothing keeps a film unpolarised. So a stack's barriers are for the film's middle, between faces whose own can differ by 2 eV. An insulator that is grown on a sheet may meet it quite differently, and its screening of the sheet's gap isn't included.", "A stack has a gap if r²SCAN gives it over 0.3 eV at its one k-point. The others are averaged in, and the mean is unsound if they are the majority.", "By our own rule, a cell is partly crystallised if its cations' strongest Bragg peak is over half a perfect crystal's. Glassy ones have 0.15 to 0.4 of it, and some lie between.", "The hybrid's gaps of these glasses can miss those of real films by about 2 eV either way. Silica's is 9.9 eV against a measured 8.9 (Afanas'ev and Stesmans, 2000).", "The quick quench leaves defects in some films, such as molecules of water, or silicon with under four anions."], "this_stack": {"electron_barrier_ev": 2.196, "hole_barrier_ev": 1.711, "r2scan_gap_at_one_k_point_ev": 2.12}, "mean_of_all_stacks": {"electron_barrier_ev": 2.588, "hole_barrier_ev": 1.318, "percent_with_a_gap": 100.0}, "partly_crystallised": false, "strongest_bragg_peak_of_the_cations": 0.27, "closest_pair_across_without_hydrogen": {"atoms": "S–O", "angstrom": 2.86}, "hydrogens_on_no_anion": 0, "oxygens_with_two_or_more_hydrogens": 0, "quench_ps": 15.0, "structure_from_learned_potential": {"lattice_angstrom": [[10.97, 0.0, 0.0], [-5.485, 9.5, 0.0], [0.0, 0.0, 24.325]], "sites_fractional": [["W", 0.1524, 0.6584, 0.0579], ["S", 0.8192, 0.3237, 0.9937], ["S", 0.8189, 0.3239, 0.1226], ["W", 0.3194, 0.9914, 0.0578], ["S", 0.9831, 0.6575, 0.9943], ["S", 0.9859, 0.6577, 0.1222], ["W", 0.1528, 0.1578, 0.0585], ["S", 0.8192, 0.8243, 0.9937], ["S", 0.8193, 0.8243, 0.1224], ["W", 0.3224, 0.4906, 0.0588], ["S", 0.986, 0.157, 0.994], ["S", 0.9854, 0.157, 0.1227], ["W", 0.4857, 0.8236, 0.0581], ["S", 0.1544, 0.4882, 0.9962], ["S", 0.1508, 0.4895, 0.1207], ["W", 0.4859, 0.3236, 0.0587], ["S", 0.1524, 0.9913, 0.9937], ["S", 0.1528, 0.9907, 0.1223], ["W", 0.6531, 0.6573, 0.058], ["S", 0.32, 0.3242, 0.9944], ["S", 0.3198, 0.3243, 0.1234], ["W", 0.8193, 0.9906, 0.0582], ["S", 0.4859, 0.657, 0.9939], ["S", 0.4882, 0.6588, 0.1222], ["W", 0.6521, 0.1575, 0.0583], ["S", 0.3193, 0.8238, 0.9936], ["S", 0.3186, 0.8249, 0.1218], ["W", 0.8182, 0.4899, 0.0583], ["S", 0.4867, 0.1583, 0.9939], ["S", 0.4858, 0.1566, 0.1228], ["W", 0.9855, 0.8248, 0.0582], ["S", 0.652, 0.4902, 0.994], ["S", 0.653, 0.4911, 0.1228], ["W", 0.9835, 0.3211, 0.0582], ["S", 0.6522, 0.9906, 0.9941], ["S", 0.6518, 0.9905, 0.1222], ["O", 0.0323, 0.8231, 0.8649], ["Hf", 0.6733, 0.8657, 0.7556], ["O", 0.8089, 0.6441, 0.8026], ["Mg", 0.4096, 0.9424, 0.5337], ["Hf", 0.6557, 0.3552, 0.6483], ["O", 0.5026, 0.8896, 0.6006], ["Mg", 0.9818, 0.5065, 0.6195], ["Mg", 0.9379, 0.2611, 0.3305], ["O", 0.5576, 0.7536, 0.2824], ["Mg", 0.2431, 0.1511, 0.4865], ["O", 0.2151, 0.7382, 0.4216], ["O", 0.0468, 0.205, 0.3814], ["Mg", 0.9817, 0.8668, 0.7911], ["O", 0.5504, 0.8929, 0.812], ["Hf", 0.273, 0.6357, 0.4773], ["Hf", 0.628, 0.0342, 0.444], ["Hf", 0.795, 0.651, 0.4507], ["O", 0.8386, 0.089, 0.6154], ["Mg", 0.7623, 0.3688, 0.3879], ["O", 0.2376, 0.727, 0.5478], ["O", 0.7887, 0.8738, 0.6874], ["O", 0.4949, 0.2366, 0.791], ["O", 0.0582, 0.7694, 0.7415], ["Mg", 0.0742, 0.6041, 0.3502], ["Mg", 0.114, 0.3455, 0.5632], ["Hf", 0.2963, 0.173, 0.6091], ["Hf", 0.9664, 0.0245, 0.6418], ["Mg", 0.5643, 0.7252, 0.4438], ["O", 0.267, 0.6639, 0.3288], ["O", 0.1585, 0.9836, 0.3778], ["Mg", 0.709, 0.9246, 0.3182], ["O", 0.1351, 0.3446, 0.2838], ["Mg", 0.9182, 0.7358, 0.3105], ["O", 0.9307, 0.879, 0.452], ["O", 0.0043, 0.7052, 0.617], ["O", 0.4432, 0.1851, 0.6726], ["O", 0.3131, 0.9855, 0.6021], ["O", 0.8497, 0.4168, 0.6803], ["O", 0.4797, 0.4806, 0.8379], ["Mg", 0.4044, 0.8411, 0.3612], ["Mg", 0.0999, 0.4702, 0.8286], ["Hf", 0.9222, 0.6047, 0.8608], ["O", 0.0828, 0.4534, 0.4582], ["O", 0.1472, 0.0949, 0.7941], ["O", 0.9664, 0.2655, 0.8519], ["O", 0.9694, 0.6903, 0.5043], ["Mg", 0.6026, 0.3171, 0.5162], ["Mg", 0.9295, 0.9916, 0.5192], ["O", 0.3735, 0.5466, 0.4362], ["Hf", 0.1097, 0.8397, 0.4345], ["O", 0.751, 0.4441, 0.4602], ["Mg", 0.2484, 0.761, 0.2616], ["O", 0.1613, 0.2488, 0.6238], ["O", 0.7363, 0.4271, 0.8704], ["O", 0.652, 0.6279, 0.5101], ["O", 0.287, 0.6547, 0.805], ["O", 0.3165, 0.6486, 0.2227], ["O", 0.2439, 0.9668, 0.4918], ["Mg", 0.3613, 0.5172, 0.7912], ["Mg", 0.6725, 0.8621, 0.6163], ["O", 0.6103, 0.9879, 0.7116], ["O", 0.3043, 0.5271, 0.5464], ["O", 0.293, 0.7859, 0.6744], ["O", 0.4699, 0.8244, 0.4819], ["O", 0.753, 0.1115, 0.3015], ["O", 0.5034, 0.6539, 0.6268], ["O", 0.3515, 0.3618, 0.7215], ["O", 0.3397, 0.1839, 0.2948], ["O", 0.3191, 0.2642, 0.4139], ["O", 0.6141, 0.1283, 0.8723], ["Mg", 0.4716, 0.4505, 0.3961], ["Mg", 0.7995, 0.1887, 0.6905], ["O", 0.9379, 0.3639, 0.5574], ["Mg", 0.7607, 0.1634, 0.5613], ["O", 0.8569, 0.9556, 0.7969], ["Hf", 0.3138, 0.1532, 0.7446], ["O", 0.4182, 0.95, 0.2856], ["Mg", 0.3336, 0.559, 0.2895], ["Mg", 0.1529, 0.3502, 0.6921], ["Mg", 0.9421, 0.2247, 0.4551], ["O", 0.6519, 0.2908, 0.2492], ["Mg", 0.3705, 0.1317, 0.3763], ["O", 0.6504, 0.1743, 0.631], ["O", 0.4004, 0.2708, 0.5355], ["Hf", 0.3256, 0.6728, 0.611], ["O", 0.5747, 0.2897, 0.3546], ["O", 0.7473, 0.2115, 0.7712], ["O", 0.5858, 0.1273, 0.5121], ["O", 0.9096, 0.4212, 0.3323], ["Mg", 0.2321, 0.2668, 0.3292], ["O", 0.6069, 0.8777, 0.3892], ["Mg", 0.2367, 0.7676, 0.7543], ["Mg", 0.8024, 0.2869, 0.8482], ["O", 0.8374, 0.8566, 0.5835], ["Mg", 0.8333, 0.6729, 0.5734], ["Mg", 0.4751, 0.5029, 0.5549], ["Mg", 0.9337, 0.4852, 0.4985], ["Mg", 0.5498, 0.3789, 0.2855], ["Mg", 0.1324, 0.8438, 0.6693], ["O", 0.7858, 0.2112, 0.4121], ["O", 0.431, 0.4601, 0.3179], ["Mg", 0.2007, 0.3517, 0.4367], ["O", 0.0718, 0.5637, 0.8929], ["Hf", 0.5137, 0.528, 0.687], ["O", 0.9614, 0.5145, 0.7995], ["O", 0.7353, 0.5668, 0.286], ["Mg", 0.8917, 0.5742, 0.7354], ["Mg", 0.6437, 0.6574, 0.3178], ["Mg", 0.9799, 0.9939, 0.3814], ["O", 0.1017, 0.0223, 0.573], ["O", 0.3633, 0.9857, 0.7471], ["O", 0.0975, 0.2135, 0.4971], ["O", 0.1592, 0.5018, 0.6439], ["O", 0.7942, 0.0556, 0.4955], ["O", 0.4803, 0.0355, 0.3915], ["O", 0.7346, 0.4536, 0.5778], ["O", 0.4933, 0.4054, 0.6223], ["Mg", 0.8446, 0.4774, 0.2664], ["Hf", 0.5562, 0.07, 0.7913], ["Mg", 0.1284, 0.8422, 0.5573], ["Hf", 0.6184, 0.4478, 0.81], ["O", 0.5278, 0.661, 0.7472], ["O", 0.9707, 0.1721, 0.7109], ["O", 0.8469, 0.8647, 0.3263], ["O", 0.1616, 0.3802, 0.7748], ["Hf", 0.5865, 0.1359, 0.3025], ["O", 0.6611, 0.4854, 0.7169], ["O", 0.0424, 0.6805, 0.2759], ["Hf", 0.0088, 0.17, 0.7928], ["O", 0.1604, 0.0409, 0.6817], ["O", 0.9426, 0.6738, 0.3888], ["O", 0.6455, 0.6287, 0.398], ["Hf", 0.4597, 0.9958, 0.6602], ["H", 0.2976, 0.1012, 0.2721], ["H", 0.1244, 0.3317, 0.2447], ["H", 0.5268, 0.7573, 0.2456], ["H", 0.2809, 0.6031, 0.1882], ["H", 0.6103, 0.0523, 0.8935], ["H", 0.0895, 0.8862, 0.8935], ["H", 0.3723, 0.732, 0.8216], ["H", 0.1113, 0.5713, 0.9287]]}, "structure_after_r2scan": {"lattice_angstrom": [[10.97, 0.0, 0.0], [-5.485, 9.5, 0.0], [0.0, 0.0, 24.325]], "sites_fractional": [["W", 0.1075, 0.6194, 0.0588], ["S", 0.7744, 0.2855, 0.9944], ["S", 0.7743, 0.2859, 0.1239], ["W", 0.275, 0.9542, 0.0591], ["S", 0.9392, 0.6197, 0.9946], ["S", 0.9405, 0.6186, 0.1235], ["W", 0.1078, 0.1202, 0.0596], ["S", 0.7751, 0.7867, 0.9943], ["S", 0.7741, 0.7855, 0.1238], ["W", 0.2759, 0.453, 0.0595], ["S", 0.9411, 0.119, 0.9946], ["S", 0.9406, 0.1191, 0.1242], ["W", 0.4416, 0.7857, 0.0593], ["S", 0.1082, 0.4508, 0.9954], ["S", 0.1066, 0.4516, 0.123], ["W", 0.4414, 0.2861, 0.0594], ["S", 0.1081, 0.9543, 0.9952], ["S", 0.108, 0.9531, 0.124], ["W", 0.6085, 0.6192, 0.0586], ["S", 0.2748, 0.2862, 0.9949], ["S", 0.275, 0.2865, 0.1242], ["W", 0.7748, 0.9527, 0.0593], ["S", 0.4413, 0.6192, 0.9942], ["S", 0.4442, 0.62, 0.1232], ["W", 0.6078, 0.1197, 0.0594], ["S", 0.2757, 0.7873, 0.995], ["S", 0.2744, 0.7875, 0.123], ["W", 0.7734, 0.4517, 0.059], ["S", 0.4418, 0.1204, 0.9946], ["S", 0.4415, 0.1196, 0.1242], ["W", 0.9408, 0.7866, 0.0594], ["S", 0.6069, 0.4516, 0.9943], ["S", 0.6081, 0.453, 0.1239], ["W", 0.9399, 0.2847, 0.0591], ["S", 0.6083, 0.9529, 0.9949], ["S", 0.6077, 0.9525, 0.124], ["O", 0.0337, 0.831, 0.8675], ["Hf", 0.6841, 0.8734, 0.7558], ["O", 0.8185, 0.6528, 0.804], ["Mg", 0.4218, 0.9539, 0.5327], ["Hf", 0.669, 0.3643, 0.6487], ["O", 0.5137, 0.8986, 0.5996], ["Mg", 0.9921, 0.5147, 0.6195], ["Mg", 0.9463, 0.269, 0.3307], ["O", 0.5668, 0.7599, 0.2781], ["Mg", 0.2541, 0.1617, 0.4869], ["O", 0.2283, 0.75, 0.4204], ["O", 0.0584, 0.2152, 0.381], ["Mg", 0.9916, 0.8756, 0.792], ["O", 0.5587, 0.9008, 0.8119], ["Hf", 0.2854, 0.6474, 0.4768], ["Hf", 0.6401, 0.0455, 0.4426], ["Hf", 0.8073, 0.6613, 0.4502], ["O", 0.8517, 0.0991, 0.6153], ["Mg", 0.7749, 0.38, 0.3874], ["O", 0.2489, 0.7371, 0.5472], ["O", 0.7995, 0.8823, 0.6878], ["O", 0.5123, 0.2479, 0.7906], ["O", 0.0704, 0.7706, 0.7452], ["Mg", 0.087, 0.6146, 0.3497], ["Mg", 0.1274, 0.3557, 0.5635], ["Hf", 0.3096, 0.1829, 0.6092], ["Hf", 0.9794, 0.0327, 0.6415], ["Mg", 0.577, 0.7374, 0.4429], ["O", 0.2808, 0.6754, 0.3274], ["O", 0.1692, 0.9931, 0.3772], ["Mg", 0.7185, 0.934, 0.3162], ["O", 0.1456, 0.3538, 0.2829], ["Mg", 0.9308, 0.7474, 0.3098], ["O", 0.9414, 0.889, 0.4514], ["O", 0.0151, 0.7144, 0.6174], ["O", 0.4551, 0.1944, 0.6732], ["O", 0.3277, 0.9979, 0.6006], ["O", 0.8617, 0.424, 0.6811], ["O", 0.4829, 0.4829, 0.8406], ["Mg", 0.4127, 0.851, 0.3616], ["Mg", 0.1118, 0.4814, 0.8308], ["Hf", 0.9261, 0.6125, 0.8626], ["O", 0.0956, 0.4648, 0.4575], ["O", 0.1585, 0.1068, 0.7941], ["O", 0.9805, 0.2763, 0.8544], ["O", 0.9825, 0.7019, 0.5039], ["Mg", 0.6163, 0.3291, 0.516], ["Mg", 0.9401, 0.0009, 0.5187], ["O", 0.3862, 0.5584, 0.4358], ["Hf", 0.1212, 0.8499, 0.4343], ["O", 0.7645, 0.4546, 0.4601], ["Mg", 0.2595, 0.7708, 0.2609], ["O", 0.1753, 0.2585, 0.6241], ["O", 0.7403, 0.4394, 0.8742], ["O", 0.665, 0.6347, 0.5106], ["O", 0.2989, 0.6623, 0.8056], ["O", 0.3038, 0.6404, 0.2188], ["O", 0.2561, 0.9779, 0.491], ["Mg", 0.3695, 0.5212, 0.7909], ["Mg", 0.6837, 0.8715, 0.6168], ["O", 0.6184, 0.9922, 0.7106], ["O", 0.3183, 0.5382, 0.546], ["O", 0.3043, 0.7956, 0.6744], ["O", 0.4817, 0.8366, 0.4802], ["O", 0.7625, 0.1207, 0.2987], ["O", 0.5136, 0.6636, 0.629], ["O", 0.364, 0.3715, 0.7227], ["O", 0.3508, 0.1936, 0.2944], ["O", 0.3308, 0.2758, 0.4136], ["O", 0.6325, 0.1417, 0.8709], ["Mg", 0.4831, 0.4623, 0.396], ["Mg", 0.8131, 0.1931, 0.6884], ["O", 0.9499, 0.373, 0.5568], ["Mg", 0.7726, 0.1724, 0.5607], ["O", 0.8667, 0.9647, 0.7975], ["Hf", 0.3263, 0.1622, 0.7452], ["O", 0.4293, 0.9601, 0.2827], ["Mg", 0.3486, 0.5723, 0.2872], ["Mg", 0.1641, 0.359, 0.692], ["Mg", 0.954, 0.236, 0.4548], ["O", 0.662, 0.3012, 0.248], ["Mg", 0.3817, 0.1431, 0.3761], ["O", 0.6616, 0.1829, 0.6302], ["O", 0.4124, 0.2813, 0.5359], ["Hf", 0.3367, 0.682, 0.6104], ["O", 0.5879, 0.3021, 0.3538], ["O", 0.7659, 0.2107, 0.77], ["O", 0.5984, 0.1386, 0.5104], ["O", 0.922, 0.4317, 0.3314], ["Mg", 0.244, 0.2781, 0.3284], ["O", 0.6173, 0.8876, 0.3871], ["Mg", 0.2562, 0.7805, 0.7548], ["Mg", 0.8191, 0.3026, 0.8441], ["O", 0.8492, 0.8663, 0.5837], ["Mg", 0.844, 0.682, 0.573], ["Mg", 0.4876, 0.5119, 0.555], ["Mg", 0.9476, 0.497, 0.4985], ["Mg", 0.5615, 0.3897, 0.2853], ["Mg", 0.1397, 0.8467, 0.6718], ["O", 0.7989, 0.2204, 0.4094], ["O", 0.4435, 0.4719, 0.3173], ["Mg", 0.2125, 0.3629, 0.4365], ["O", 0.091, 0.5898, 0.8934], ["Hf", 0.5269, 0.5368, 0.6878], ["O", 0.9531, 0.5026, 0.8045], ["O", 0.7469, 0.5781, 0.2845], ["Mg", 0.901, 0.5758, 0.7379], ["Mg", 0.6555, 0.6678, 0.3172], ["Mg", 0.9908, 0.004, 0.3807], ["O", 0.114, 0.0328, 0.5727], ["O", 0.3745, 0.9954, 0.7481], ["O", 0.1093, 0.2248, 0.4971], ["O", 0.1701, 0.5107, 0.6431], ["O", 0.8049, 0.0648, 0.4942], ["O", 0.4933, 0.0477, 0.3891], ["O", 0.7487, 0.4623, 0.5784], ["O", 0.5083, 0.4159, 0.623], ["Mg", 0.8559, 0.488, 0.2665], ["Hf", 0.5706, 0.0794, 0.7901], ["Mg", 0.141, 0.8534, 0.5577], ["Hf", 0.6252, 0.4574, 0.8119], ["O", 0.5434, 0.6669, 0.75], ["O", 0.9849, 0.178, 0.7105], ["O", 0.8574, 0.8753, 0.3249], ["O", 0.1685, 0.3898, 0.7746], ["Hf", 0.5964, 0.1452, 0.3015], ["O", 0.6733, 0.4936, 0.7181], ["O", 0.0539, 0.6908, 0.2744], ["Hf", 0.0177, 0.1797, 0.7933], ["O", 0.172, 0.0463, 0.6825], ["O", 0.9543, 0.6834, 0.388], ["O", 0.6582, 0.64, 0.3975], ["Hf", 0.4709, 0.005, 0.659], ["H", 0.3091, 0.1085, 0.273], ["H", 0.1339, 0.3414, 0.2437], ["H", 0.5564, 0.7727, 0.2395], ["H", 0.2261, 0.5694, 0.1982], ["H", 0.6356, 0.0659, 0.8896], ["H", 0.0982, 0.8988, 0.8932], ["H", 0.3851, 0.7398, 0.8219], ["H", 0.1609, 0.6475, 0.92]]}, "definitions": "The barrier for holes is the channel's valence edge less the insulator's, and that for electrons is the insulator's conduction edge less the channel's. By our own rule, the glass's valence edge passes over one filled level for every 20 anions, which in oxides usually puts it 0.2 to 0.7 eV under the highest, and with nitrogen can put it further. Its conduction edge passes over up to as many empty levels that are spread over fewer than ten atoms.", "run_times": ["r²SCAN and HSE06 on the channel in our DFT code, 2 runs (3 to 12 atoms): 22 to 28 s each on 16 vCPUs (AMD EPYC, Intel Xeon).", "melt, quench and vibrations of the glass with PET-MAD, 6 runs (115 atoms): 2,476 to 5,601 s each on 4 vCPUs (AMD EPYC).", "r²SCAN relaxation of the glass in our DFT code, 6 runs (115 atoms): 113 to 581 s each on 16 vCPUs (AMD EPYC, Intel Xeon).", "levels of the glass in our DFT code, once with HSE06 and twice with dielectric-dependent PBE0, 6 runs (115 atoms): 352 to 670 s each on 16 vCPUs (AMD EPYC, Intel Xeon).", "melt and quench of the film with PET-MAD, 16 runs (141 atoms): 2,370 to 2,700 s each on 4 vCPUs (AMD EPYC).", "relaxation of the sheet on the film with PET-MAD and D3, 16 runs (177 atoms): 477 to 722 s each on 4 vCPUs (AMD EPYC, Intel Xeon).", "r²SCAN+rVV10 relaxation of the stack in our DFT code, 16 runs (177 atoms): 84 to 195 s each on 16 vCPUs (AMD EPYC, Intel Xeon)."]}